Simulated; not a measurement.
{"formula": "MgTe", "space_group": "R3m", "property": "large polarons", "method": {"name": "r²SCAN+rVV10, by Fröhlich's model and Feynman's solution of it, from the band masses, the Born charges and the vibrations at Γ, with the response to a field in r²SCAN", "program": "dft", "known_error": "In our tests on six simple semiconductors and halides, the electrons' coupling lay within 20% of the value that follows from measurements in five (listed by Devreese, arXiv:cond-mat/0004497) and was half of it in CuCl (whose measured phonon we took from memory), and holes, edges of d or f bands and compounds of Pb, Bi or Po weren't tested."}, "notes": ["Spin–orbit coupling is left out. Where an edge is made of the levels of Te, other than s levels, it can change that carrier's mass severalfold, and the other values change with the mass.", "Masses are in electron masses, at the polar phonons' energy from each band edge, and α is the Fröhlich coupling. The model leaves out short-range forces, which can trap a carrier whatever its α.", "The remaining notes are on the crystal's structure and ground state.", "The gap in r²SCAN+rVV10 is typically 20 to 30% too narrow, by our tests.", "With spin–orbit coupling a gap in r²SCAN+rVV10 is usually too narrow, so it needn't be nearer the real one than the gap without."], "structure": {"cell": {"a": 4.559, "c": 33.413}, "sites": [["Mg", "3a", 0, 0, 0], ["Mg", "3a", 0, 0, 0.222], ["Mg", "3a", 0, 0, 0.4444], ["Te", "3a", 0, 0, 0.0835], ["Te", "3a", 0, 0, 0.3056], ["Te", "3a", 0, 0, 0.528]], "relaxed_in": "r²SCAN+rVV10", "starting_structure": "a calculated one from the Alexandria database"}, "values": {"electron_frohlich_coupling": 0.536, "electron_polaron_binding_meV": 19, "electron_polaron_mass_m_e": 0.21, "hole_frohlich_coupling": 1.31, "hole_polaron_binding_meV": 48, "hole_polaron_mass_m_e": 1.8, "mean_longitudinal_polar_phonon_meV": 36}, "ground_state": {"method": "r²SCAN+rVV10", "program": "dft", "energy_above_hull_meV_per_atom": 0, "magnetic_order": "none"}, "notes_on_the_results": {"notes": ["ε∞ is 4.96 and ε₀ is 7.22, and 1/ε∞ − 1/ε₀, as a mean over directions, is 0.0630. The longitudinal polar modes that screen most lie at about 36 meV.", "Electrons, at Γ: the conductivity mass is 0.19, and α uses ⟨√m⟩² = 0.19. Summed over the polar modes, α is 0.54, and with a mean phonon of 36 meV the length √(ħ/2mω) is 23.5 Å. The polaron is bound by 19.5 meV, and its mass is 0.21.", "Holes, at Γ: the conductivity mass is 1.4, and α uses ⟨√m⟩² = 1.1, over 3 bands. Summed over the polar modes, α is 1.31, and with a mean phonon of 36 meV the length √(ħ/2mω) is 9.6 Å. The polaron is bound by 48.2 meV, and its mass is 1.8. By direction and band, the masses run from about 0.20 to 2.5 or more, so one mass stands for them only roughly."]}, "run_times": {"this_property": ["r²SCAN+rVV10 finite-difference Γ-point phonons with their ground state (6 atoms, 50 k-points): 19 s on 16 vCPUs (AMD EPYC).", "r²SCAN DFPT permittivity and Born charges with their ground state (6 atoms, 50 k-points, further k-points of its own for the field's response): 83 s on 4 vCPUs (Intel Xeon).", "r²SCAN+rVV10 single point with band energies, 3 runs (6 atoms, 50 k-points): from 7 s (bands at 12 k-points) to 14 s (bands at 56 k-points) on 4 vCPUs (AMD EPYC), summing to 29 s.", "Together these used 13 vCPU-minutes."]}}